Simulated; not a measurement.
{"material": "PdS₂ on PtTeS", "family": "stacked monolayers of transition-metal dichalcogenides", "design": {"first": "PtTeS", "second": "PdS2"}, "what": "The band offsets of one monolayer on another. The barrier for an electron is the second sheet's conduction edge less the first's, and for a hole the first's valence edge less the second's. Where a sheet's two faces are of different elements, the one named last faces the other sheet. A polar sheet's free structure may be given either way up. No sheet's stability was tested. Structures are Cartesian, in Å.", "method": "The programs are VASP 6.6.1 (our patched build r9) and our DFT code, both without spin polarisation. Each free sheet is relaxed in r²SCAN+rVV10 in VASP, within its structure type, after a rough relaxation in PBEsol. Its band edges against the vacuum are from HSE06 in VASP, plus a shift by spin–orbit coupling. Its r²SCAN edges, which are given for comparison, are also VASP's, without the coupling. For PtTeS, the spin–orbit shift is from r²SCAN in VASP. The rise in the vacuum level across PtTeS is from HSE06 in VASP, without the coupling. For PdS₂, the spin–orbit shift is from r²SCAN in VASP. A slightly strained common cell gives the spacing, the binding and the dipole that joining makes, which is added to the offsets. The stack is relaxed in r²SCAN+rVV10 in VASP, with no dipole correction, and then in our DFT code, with a dipole correction, to forces of 0.03 eV/Å. Its binding and dipole are from single points in r²SCAN+rVV10 in our DFT code, with a dipole correction and without spin–orbit coupling. The common cell stands for a twisted or incommensurate stack, on which the spacing and binding depend. The sheets' mixing of states and screening of each other are left out, as are excitons, and an alloy is one ordered cell. The check against measurements used only VASP, with spin–orbit shifts from r²SCAN, so the steps in our DFT code are untested against measurement.", "check_against_measurements": {"summary": "Five measured barriers for electrons, all between dichalcogenides of Mo, W or Pt, were missed by 0.07 eV on average, and the difference between two that share a sheet by 0.13 eV, against 0.29 for predicting no change. Three are differences of excitons' energies that neglect their binding, so are probably too small (Baranowski 2017, Catanzaro 2023, Zhao 2024), one is converted from a valence offset (Li 2021, with Goryca 2019's gaps), and the only one from tunnelling spectra was missed by 0.26 eV (Zhang 2025). No polar sheet, no sheet of Zr, Hf or Pd, and no gap or binding energy was checked.", "properties": {"barrier for electrons": {"bar": "missed, with only five measured junctions and four independent changes, where it asks for six of each (their error in a change was 0.13 eV, against 0.29 for predicting none)", "least_change_taken_as_resolved": "0.3 eV"}}, "failed": {"barrier for holes": "an error in a change of 1.12 eV, against a bar of 0.35 and 1.07 for predicting no change, mostly through three doubtful measurements among nine"}}, "caution": "Some of these results are doubtful; see the notes after them.", "first": {"name": "PtTeS", "formula": "PtTeS", "structure_type": "octahedra, like CdI₂", "edges_against_the_facing_vacuum_eV": {"r2SCAN": {"valence": -6.576, "conduction": -5.498}, "HSE06": {"valence": -6.78, "conduction": -5.339}, "HSE06_with_spin_orbit_shift": {"valence": -6.597, "conduction": -5.367}}, "edges_in_this_cell's_zone": ["Γ", "K"], "gap_eV": 1.23, "least_direct_gap_eV": 1.786, "vacuum_rise_from_far_to_facing_side_eV": 1.621, "before_relaxing": {"symbols": ["S", "Pt", "Te"], "cell": [[3.4463, 0.0, 0.0], [-1.72315, 2.984583, 0.0], [0.0, 0.0, 17.243592]], "positions": [[-0.0, 1.989722, 7.0], [0.0, 0.0, 8.359818], [1.72315, 0.994861, 10.243592]]}, "relaxed": {"symbols": ["S", "Pt", "Te"], "cell": [[3.755893, 0.0, 0.0], [-1.877947, 3.252699, 0.0], [0.0, 0.0, 16.6527]], "positions": [[-0.0, 2.168466, 7.0], [-0.0, 0.0, 8.208981], [1.877947, 1.084233, 9.6527]]}}, "second": {"name": "PdS2", "formula": "PdS2", "structure_type": "pentagons, like PdSe₂", "edges_against_the_facing_vacuum_eV": {"r2SCAN": {"valence": -5.717, "conduction": -4.298}, "HSE06": {"valence": -6.219, "conduction": -3.982}, "HSE06_with_spin_orbit_shift": {"valence": -6.212, "conduction": -3.998}}, "edges_in_this_cell's_zone": ["0.41 Å⁻¹ from Γ", "0.81 Å⁻¹ from Γ"], "gap_eV": 2.214, "least_direct_gap_eV": 2.674, "vacuum_rise_from_far_to_facing_side_eV": -0.0, "before_relaxing": {"symbols": ["Pd", "Pd", "S", "S", "S", "S"], "cell": [[5.4168, 0.0, 0.0], [0.0, 5.5388, 0.0], [0.0, 0.0, 15.3176]], "positions": [[0.0, 0.0, 7.6588], [2.7084, 2.7694, 7.6588], [2.112552, -0.636962, 7.0], [-2.112552, 0.636962, 8.3176], [0.595848, 2.132438, 7.0], [-0.595848, -2.132438, 8.3176]]}, "relaxed": {"symbols": ["Pd", "Pd", "S", "S", "S", "S"], "cell": [[5.40475, 0.0, 0.0], [0.0, 5.522563, 0.0], [0.0, 0.0, 15.2937]], "positions": [[0.0, 0.0, 7.64685], [2.702375, 2.761282, 7.64685], [2.150235, 4.914822, 7.0], [3.254515, 0.607741, 8.2937], [0.55214, 2.15354, 7.0], [4.85261, 3.369023, 8.2937]]}}, "alignment": "type II, with electrons in PtTeS and holes in PdS₂, 1.17 eV apart", "barriers_from_first_into_second_eV": {"electron": 1.046, "hole": -0.062}, "stack": {"principal_strains": [[-0.0015, -0.0098], [0.0101, 0.0015]], "spacing_A": 2.956, "rigid_binding_meV_per_A2": 17.53, "rise_of_second_sheet_by_the_dipole_eV": -0.323, "before_relaxing": {"symbols": ["S", "Pt", "Te", "S", "Pt", "Te", "S", "Pt", "Te", "S", "Pt", "Te", "S", "Pt", "Te", "S", "Pt", "Te", "S", "Pt", "Te", "S", "Pt", "Te", "S", "Pt", "Te", "S", "Pt", "Te", "S", "Pt", "Te", "S", "Pt", "Te", "S", "Pt", "Te", "S", "Pt", "Te", "S", "Pt", "Te", "Pd", "Pd", "S", "S", "S", "S", "Pd", "Pd", "S", "S", "S", "S", "Pd", "Pd", "S", "S", "S", "S", "Pd", "Pd", "S", "S", "S", "S", "Pd", "Pd", "S", "S", "S", "S", "Pd", "Pd", "S", "S", "S", "S"], "cell": [[11.156957, 0.0, 0.0], [-5.57848, 16.238891, 0.0], [0.0, 0.0, 21.3484]], "positions": [[3.718985, 10.825927, 9.6527], [3.718985, 12.991113, 8.443719], [1.859491, 11.90852, 7.0], [5.578478, 7.578149, 9.6527], [5.578478, 9.743335, 8.443719], [3.718984, 8.660742, 7.0], [7.437971, 4.330371, 9.6527], [7.437971, 6.495556, 8.443719], [5.578478, 5.412964, 7.0], [9.297464, 1.082593, 9.6527], [9.297464, 3.247778, 8.443719], [7.437971, 2.165185, 7.0], [-1e-06, 10.825927, 9.6527], [-1e-06, 12.991113, 8.443719], [-1.859494, 11.90852, 7.0], [1.859492, 7.578149, 9.6527], [1.859492, 9.743335, 8.443719], [-1e-06, 8.660742, 7.0], [3.718985, 4.330371, 9.6527], [3.718985, 6.495556, 8.443719], [1.859492, 5.412964, 7.0], [5.578478, 1.082593, 9.6527], [5.578478, 3.247778, 8.443719], [3.718985, 2.165185, 7.0], [1.859491, 14.073706, 9.6527], [7.437972, 0.0, 8.443719], [-2e-06, 15.156298, 7.0], [-3.718987, 10.825927, 9.6527], [-3.718987, 12.991113, 8.443719], [5.578477, 11.90852, 7.0], [-1.859494, 7.578149, 9.6527], [-1.859494, 9.743335, 8.443719], [7.43797, 8.660742, 7.0], [-1e-06, 4.330371, 9.6527], [-1e-06, 6.495556, 8.443719], [-1.859494, 5.412964, 7.0], [1.859492, 1.082593, 9.6527], [1.859493, 3.247778, 8.443719], [-1e-06, 2.165185, 7.0], [-1.859494, 14.073706, 9.6527], [3.718986, 0.0, 8.443719], [-3.718988, 15.156298, 7.0], [5.578477, 14.073706, 9.6527], [0.0, 0.0, 8.443719], [3.718984, 15.156298, 7.0], [0.309999, 10.995927, 13.70155], [3.099239, 8.289446, 13.70155], [5.274584, 8.842425, 14.3484], [0.923894, 7.736466, 13.0547], [2.485344, 10.442948, 14.3484], [3.713134, 6.135943, 13.0547], [5.888478, 10.995927, 13.70155], [-2.479239, 8.289446, 13.70155], [-0.303895, 8.842425, 14.3484], [6.502372, 7.736466, 13.0547], [-3.093135, 10.442948, 14.3484], [9.291612, 6.135943, 13.0547], [0.31, 5.582964, 13.70155], [3.09924, 2.876482, 13.70155], [5.274584, 3.429461, 14.3484], [0.923894, 2.323503, 13.0547], [2.485344, 5.029985, 14.3484], [3.713134, 0.722979, 13.0547], [5.888478, 5.582964, 13.70155], [8.677718, 2.876482, 13.70155], [-0.303895, 3.429461, 14.3484], [6.502373, 2.323503, 13.0547], [8.063823, 5.029985, 14.3484], [9.291613, 0.722979, 13.0547], [0.31, 0.17, 13.70155], [-2.47924, 13.702409, 13.70155], [-0.303895, 14.255388, 14.3484], [6.502372, 13.14943, 13.0547], [-3.093135, 15.855912, 14.3484], [-1.865345, 11.548907, 13.0547], [5.888479, 0.17, 13.70155], [3.099239, 13.702409, 13.70155], [5.274583, 14.255388, 14.3484], [0.923893, 13.14943, 13.0547], [2.485343, 15.855912, 14.3484], [3.713133, 11.548907, 13.0547]]}, "relaxed": {"symbols": ["S", "Pt", "Te", "S", "Pt", "Te", "S", "Pt", "Te", "S", "Pt", "Te", "S", "Pt", "Te", "S", "Pt", "Te", "S", "Pt", "Te", "S", "Pt", "Te", "S", "Pt", "Te", "S", "Pt", "Te", "S", "Pt", "Te", "S", "Pt", "Te", "S", "Pt", "Te", "S", "Pt", "Te", "S", "Pt", "Te", "Pd", "Pd", "S", "S", "S", "S", "Pd", "Pd", "S", "S", "S", "S", "Pd", "Pd", "S", "S", "S", "S", "Pd", "Pd", "S", "S", "S", "S", "Pd", "Pd", "S", "S", "S", "S", "Pd", "Pd", "S", "S", "S", "S"], "cell": [[11.156957, 0.0, 0.0], [-5.57848, 16.238891, 0.0], [0.0, 0.0, 21.110348]], "positions": [[3.603319, 10.937912, 9.747414], [3.613278, 13.120503, 8.552777], [1.745659, 12.027011, 7.105001], [5.418844, 7.67934, 9.752892], [5.467242, 9.85686, 8.559722], [3.624457, 8.774372, 7.063343], [7.323719, 4.443014, 9.773632], [7.329715, 6.612022, 8.582804], [5.511261, 5.519564, 7.066511], [9.199693, 1.243079, 9.705405], [9.194092, 3.378848, 8.520032], [7.340605, 2.289642, 7.049019], [-0.070179, 10.934621, 9.803724], [-0.095263, 13.110889, 8.59307], [-1.966561, 12.022708, 7.153825], [1.80056, 7.672974, 9.726009], [1.76236, 9.855604, 8.53484], [-0.126026, 8.77239, 7.107034], [3.607695, 4.419938, 9.728689], [3.615062, 6.595729, 8.492028], [1.728444, 5.508909, 7.055154], [5.45445, 1.194344, 9.711676], [5.474465, 3.3573, 8.52063], [3.619361, 2.263841, 7.047972], [1.772971, 14.236546, 9.769876], [7.338068, 0.126239, 8.51468], [-0.089724, 15.232111, 7.075453], [7.314775, 10.934552, 9.828216], [-3.828793, 13.107649, 8.607834], [5.488395, 12.023067, 7.12042], [-1.95048, 7.707563, 9.80648], [-1.96017, 9.859992, 8.603627], [7.349288, 8.774337, 7.128859], [-0.087071, 4.440283, 9.761503], [-0.097886, 6.609055, 8.559469], [-1.97154, 5.562952, 7.09504], [1.773448, 1.178754, 9.711195], [1.75633, 3.349979, 8.514697], [-0.113964, 2.281549, 7.04533], [-1.958256, 14.212662, 9.806358], [-1.961264, 16.339048, 8.506726], [-3.832999, 15.221733, 7.08018], [5.452666, 14.231192, 9.781403], [-0.106642, 0.120388, 8.513963], [3.614323, 15.261767, 7.066466], [0.440484, 10.831206, 13.507122], [3.228591, 8.167566, 13.401062], [5.398569, 8.675395, 14.085492], [1.031364, 7.660662, 12.77908], [2.595993, 10.268825, 14.189177], [3.859921, 6.088744, 12.59357], [6.024065, 10.835049, 13.493605], [-2.341066, 8.159797, 13.442679], [-0.18735, 8.67583, 14.152022], [6.666391, 7.646328, 12.768781], [-2.963565, 10.296231, 14.122211], [-1.737174, 6.038908, 12.690146], [0.439899, 5.454043, 13.228022], [3.225145, 2.727906, 13.058454], [5.371365, 3.298251, 13.733727], [1.013557, 2.168885, 12.538958], [2.619394, 4.861349, 13.761634], [3.863749, 0.545112, 12.525524], [6.02118, 5.456265, 13.194991], [8.81699, 2.727911, 13.252341], [-0.164873, 3.29867, 13.864819], [6.684674, 2.145607, 12.579981], [8.16551, 4.859789, 13.885424], [9.409797, 0.535947, 12.731655], [0.441244, 0.02128, 13.26484], [-2.352534, 13.556656, 13.316108], [-0.209983, 14.147374, 13.978755], [6.623771, 12.95962, 12.784899], [-2.955415, 15.738975, 13.859889], [-1.721327, 11.372961, 12.819076], [6.021927, 0.018476, 13.257362], [3.231443, 13.564779, 13.472891], [5.41982, 14.149926, 14.032193], [1.079623, 12.952225, 12.839409], [2.577726, 15.722096, 14.040373], [3.847014, 11.405275, 12.950194]]}}, "notes_on_the_results": {"warnings": ["One barrier is too near zero for this method to settle the type of alignment.", "In this cell PdS₂ ripples by 0.5 Å from crest to trough, in r²SCAN+rVV10. The spacing is between the faces' mean heights, and the binding is against the sheets held in that shape."]}, "run_times": ["relaxation in r²SCAN+rVV10, in our DFT code (81 atoms): 294 s on 16 vCPUs (Intel Xeon).", "single point in r²SCAN+rVV10, in our DFT code, 3 runs (36 to 81 atoms): 44 to 69 s each on 16 vCPUs (AMD EPYC, Intel Xeon)."]}